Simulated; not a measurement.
{"formula": "Li2Pd3B", "space_group": "P4_332", "property": "sound speeds, the Debye temperature, and rough estimates of the thermal conductivity", "method": {"name": "Christoffel's equation for sound, starting from the crystal as relaxed in r²SCAN+rVV10", "program": "dft", "in_general": "The elastic constants, from strained cells in the ground state's own method, give the speeds and the Debye temperature. Cahill's model gives the conductivity of a glass, and Slack's formula a rough one for the crystal, with no scattering calculated and the anharmonicity guessed from Poisson's ratio. In our test on 51 measured crystals, with r²SCAN's elastic constants, Slack's was typically off by a factor of 2.6, either way. The ground state's own program gives the stresses. Our own scripts fit the elastic constants to them, and apply the published formulas."}, "values": {"longitudinal_sound_speed_of_a_polycrystal_in_km/s": null, "shear_sound_speed_of_a_polycrystal_in_km/s": null, "Debye_mean_of_the_sound_speeds_in_km/s": null, "highest_sound_speed_in_any_direction_in_km/s": null, "lowest_sound_speed_in_any_direction_in_km/s": null, "acoustic_impedance_of_a_polycrystal_in_MRayl": null, "Debye_temperature_from_the_elastic_constants_in_K": null, "least_lattice_thermal_conductivity_at_300_K_by_Cahill's_model_in_W/(m_K)": null, "lattice_thermal_conductivity_at_300_K_by_Slack's_formula_in_W/(m_K)": null}, "structure": {"cell": {"a": 6.749}, "sites": [["Li", "8c", 0.4453, 0.4453, 0.4453], ["Pd", "12d", 0.125, 0.6939, 0.5561], ["B", "4a", 0.125, 0.125, 0.125]], "relaxed_in": "r²SCAN+rVV10", "starting_structure": "a measured one from the Crystallography Open Database"}, "notes_on_the_results": {"notes": ["Sound, from the elastic constants by the DFT code's r²SCAN+rVV10: not settled. Two cells with opposite strains lie on average 0.94 meV per atom lower than they would if their stress were linear in the strain, so the stresses give no reliable elastic constants. That happens where a strain of that size tips the atoms towards another arrangement."]}, "run_times": {"this_calculation": ["r²SCAN+rVV10 relaxation in a fixed cell for the elastic constants, 3 runs (24 atoms, 10×10×10 k-mesh): from 58 s (3 steps) to 12 min (12 steps) on 16 vCPUs (AMD EPYC), summing to 24 min.", "r²SCAN+rVV10 single point for the elastic constants (24 atoms, 10×10×10 k-mesh): 18 s on 16 vCPUs (AMD EPYC).", "Together these used 6.5 vCPU-hours."]}}